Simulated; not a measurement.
{"formula": "TaV2Au2", "space_group": "I4/mmm", "property": "plasma frequency and Fermi velocity", "method": {"name": "r²SCAN", "program": "The DFT code and BoltzTraP2 26.3.1", "known_error": "In our tests on 28 metals, its plasma frequencies missed the measured ones by 13% in the median and were mostly too high, most of all in the magnets Fe and FeSn, at 1.7 and 2.6 times the measured."}, "notes": ["BoltzTraP2 interpolated the bands from 228 irreducible k-points. The sums over the Fermi surface are at 300 K, without spin–orbit coupling, averaged over magnetic domains. The plasma frequency is Drude's, unscreened. All electrons are taken to have one mean free path λ, which isn't calculated. Correlations that make electrons heavier are left out.", "These are the figures of the magnetic order that is given, and can change much with that order.", "The remaining notes are on the crystal's structure and ground state.", "r²SCAN can give a metal moments that are too large, or that the real one lacks, and can choose the wrong order.", "r²SCAN's large moments on V made several metals' volumes over 5% too large in our tests."], "structure": {"cell": {"a": 3.274, "c": 15.145}, "sites": [["Ta", "2a", 0, 0, 0], ["V", "4e", 0, 0, 0.4028], ["Au", "4e", 0, 0, 0.1952]], "relaxed_in": "r²SCAN", "starting_structure": "a calculated one from the Open Quantum Materials Database"}, "values": {"plasma_frequency_eV": 3.41, "rms_fermi_velocity_1e5_m_per_s": 3.6, "resistivity_times_mean_free_path_1e-16_ohm_m2": 16.2, "lowest_plasma_frequency_eV": 2.66, "highest_plasma_frequency_eV": 3.73, "resistivity_times_mean_free_path_along_best_axis_1e-16_ohm_m2": 13.6, "resistivity_times_mean_free_path_along_worst_axis_1e-16_ohm_m2": 26.4}, "ground_state": {"method": "r²SCAN", "program": "dft", "energy_above_hull_meV_per_atom": 24, "magnetic_order": "antiferromagnetic"}, "notes_on_the_results": {"notes": ["The plasma frequency is 3.73 eV in the ab plane and 2.66 along c, with a root mean square of 3.41. On their own k-mesh, these sums have 0.56 states per eV and atom at the Fermi level.", "The resistivity times λ is 13.6 × 10⁻¹⁶ Ω m² in the ab plane and 26.4 along c, with a harmonic mean of 16.2."]}, "run_times": {"this_property": ["r²SCAN single point with band energies, 3 runs (10 atoms, 576 k-points, spin-polarised): from 24 s (bands at 96 k-points) to 48 s (bands at 320 k-points) on 16 vCPUs (AMD EPYC), summing to 96 s.", "BoltzTraP2, band interpolation and Boltzmann transport, 2 runs (10 atoms, 12 bands): 4 s (96 irreducible k-points) and 4 s (228 irreducible k-points) on 4 vCPUs (AMD EPYC).", "Together these used 26 vCPU-minutes."]}}